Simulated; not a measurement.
{"formula": "Y3Mg5", "space_group": "Cmmm", "property": "surface energy and work function", "of": {"face": "(1 1 0)", "terminations": ["2 Mg, with YMg at 1.52 Å beneath it as cut", "YMg, with YMg at 1.59 Å and YMg at 3.19 Å beneath it as cut"]}, "method": {"name": "r²SCAN on a slab", "program": "dft", "known_error": "In our r²SCAN tests, work functions were 0.2 eV too low on average and up to 0.7 (37 faces of 16 crystals), and five elements' mean surface energies within 21% of measurement; compounds' are untested."}, "notes": ["The surface stress is rough: in our test on one face of a metal, it went from 0.8 to 1.9 N/m with the mesh and the thickness.", "The cut breaks 20.6 Y–Mg (3.17 to 3.63 Å) and 14.7 Mg–Mg (3.23 to 3.71 Å) bonds per nm², for the two new faces together.", "The slab's two sides differ, so its energy and stress are their means, and any pair of numbers is in the order of the terminations.", "The slab is bare and stoichiometric. A learned potential (PET-OMat) chose its cut and starting positions, from which r²SCAN relaxed it, with its middle held. A reconstruction may have been missed, and no other thickness was tried."], "values": {"mean_surface_energy_J_per_m2": 1.02, "work_function_eV": [3.61, 3.08], "mean_tensile_surface_stress_averaged_over_directions_N_per_m": 0.2, "outer_atoms_move_out_from_slab_middle_A": [{"Mg": {"least": -0.44, "greatest": -0.14}}, {"Mg": -0.21, "Y": -0.09}]}, "structure": {"cell": {"a": 7.707, "b": 10.566, "c": 5.206}, "sites": [["Y", "2a", 0, 0, 0], ["Y", "4j", 0, 0.2602, 0.5], ["Mg", "2b", 0.5, 0, 0], ["Mg", "4e", 0.25, 0.25, 0], ["Mg", "4h", 0.2519, 0, 0.5]], "relaxed_in": "r²SCAN", "starting_structure": "a calculated one from the Alexandria database", "slab": {"atoms": 24, "thickness_A": 18.7, "surface_cell": {"a": 5.21, "b": 6.54, "gamma": 90.0}}}, "ground_state": {"method": "r²SCAN", "program": "dft", "energy_above_hull_meV_per_atom": 22, "magnetic_order": "none"}, "notes_on_the_results": {"notes": ["Another cut of this face gives 1.01 J/m²."]}, "run_times": {"this_property": ["The learned potential PET-OMat, first guess at the structure, which DFT may not use (8 atoms): 8 s on 4 vCPUs (AMD EPYC).", "The learned potential PET-OMat, screening and relaxations of candidate slabs, 3 runs (at most 112 atoms): from 28 s (1 face) to 2.0 min (12 faces) on 16 vCPUs, summing to 3.5 min.", "r²SCAN relaxation in a fixed cell, 4 runs (cell with vacuum): from 26 s (24 atoms, 36 k-points, 4 steps) to 76 s (48 atoms, 24 k-points, 6 steps) on 16 vCPUs (AMD EPYC), summing to 2.8 min.", "r²SCAN single point, 8 runs: from 6 s (8 atoms, 1,053 k-points) to 59 s (48 atoms, 54 k-points, cell with vacuum) on 16 vCPUs, summing to 4.1 min.", "Together these used 2.8 vCPU-hours.", "These runs were for 4 cuts of its faces together."]}}